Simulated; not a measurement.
{"formula": "Bi2ZnO5", "space_group": "Pbca", "property": "band gap", "method": {"name": "HSE06, without phonons or spin–orbit coupling, but for the values that name the coupling", "program": "dft", "known_error": "In our tests on 150 semiconductors to which it gave 1 to 4 eV, HSE06 missed the measured gap by 0.3 eV on average, and was up to about 1 eV too narrow in ionic ones."}, "notes": ["The change that spin–orbit coupling makes to the gap is from HSE06 made self-consistent with it."], "caution": "The crystal's structure or ground state is in some doubt; see the notes after the results.", "structure": {"cell": {"a": 5.524, "b": 16.031, "c": 10.073}, "sites": [["Bi", "8c", 0.1117, 0.0631, 0.1172], ["Bi", "8c", 0.1135, 0.2503, 0.8639], ["Zn", "8c", 0.0532, 0.1007, 0.6411], ["O", "8c", 0.0267, 0.6767, 0.3091], ["O", "8c", 0.0901, 0.5098, 0.2249], ["O", "8c", 0.1772, 0.6366, 0.9938], ["O", "8c", 0.186, 0.6733, 0.7251], ["O", "8c", 0.184, 0.5524, 0.5163]], "relaxed_in": "r²SCAN", "starting_structure": "a calculated one from the Alexandria database"}, "values": {"band_gap_eV": 1.4, "gap_type": "direct", "valence_top_at": "Γ", "conduction_bottom_at": "Γ", "least_direct_gap_eV": 1.4, "band_gap_with_spin_orbit_eV": 1.41, "least_direct_gap_with_spin_orbit_eV": 1.41}, "ground_state": {"method": "r²SCAN", "program": "dft", "energy_above_hull_meV_per_atom": 33, "band_gap_eV": 0.74, "band_gap_with_spin_orbit_eV": 0.74, "magnetic_order": "none"}, "notes_on_the_results": {"notes": ["The coupling changes the ground state's gap by at most a third, and on average narrows its direct gaps by under a third of the least one, so the bands are taken not to be inverted by it.", "The remaining notes are on the crystal's structure and ground state.", "The ground state's band edges weren't searched for again with spin–orbit coupling, so its gap with that may be too wide."]}, "run_times": {"this_property": ["HSE06 single point with band energies (64 atoms, 8 k-points, bands at 4 k-points): 66 s on 32 vCPUs (AMD EPYC).", "HSE06 single point (64 atoms, 18 k-points): 61 s on 32 vCPUs (AMD EPYC).", "HSE06+SOC single point (64 atoms, 18 k-points): 12 min on 32 vCPUs (AMD EPYC).", "Together these used 7.3 vCPU-hours."]}}